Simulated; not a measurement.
{"formula": "LaScAl4", "space_group": "R-3m", "property": "electric field gradients and quadrupole couplings", "method": {"name": "r²SCAN", "program": "dft", "known_error": "In our tests on 74 crystals, 83 quadrupole couplings of various elements lay typically 10% from the measured ones, and within 25% four times in five, though small ones can be far off."}, "notes": ["The gradients are for atoms at rest. Vzz is the tensor's principal value of largest size. A coupling is the size of eQVzz/h, for the isotope's tabulated quadrupole moment Q (Stone, IAEA, INDC(NDS)-0833, 2021). A site's number counts its element's sites in the structure's order."], "caution": "Some of these results are doubtful; see the notes after them.", "values": {"sites": {"La": {"Vzz_1e21_V_per_m2": 1.65, "asymmetry": 0.0, "isotope": "139La", "quadrupole_coupling_size_MHz": 8.22, "highest_NQR_line_MHz": 1.76}, "Sc": {"Vzz_1e21_V_per_m2": -0.61, "asymmetry": 0.0, "isotope": "45Sc", "quadrupole_coupling_size_MHz": 3.26, "highest_NQR_line_MHz": 0.698}, "Al1": {"Vzz_1e21_V_per_m2": 1.16, "asymmetry": 0.0, "Vzz_axis": "along c", "isotope": "27Al", "quadrupole_coupling_size_MHz": 4.09, "highest_NQR_line_MHz": 1.23}, "Al2": {"Vzz_1e21_V_per_m2": -0.84, "asymmetry": 0.96, "Vzz_axis": "at 62° to its shortest bond (to Al)", "isotope": "27Al", "quadrupole_coupling_size_MHz": 2.97, "highest_NQR_line_MHz": 0.791}, "Al3": {"Vzz_1e21_V_per_m2": -1.73, "asymmetry": 0.33, "Vzz_axis": "at right angles to c", "isotope": "27Al", "quadrupole_coupling_size_MHz": 6.15, "highest_NQR_line_MHz": 1.81}}}, "structure": {"cell": {"a": 5.547, "c": 27.554}, "sites": [["La", "6c", 0, 0, 0.0628], ["Sc", "6c", 0, 0, 0.4411], ["Al", "6c", 0, 0, 0.2487], ["Al", "9d", 0.5, 0, 0.5], ["Al", "9e", 0.5, 0, 0]], "relaxed_in": "r²SCAN", "starting_structure": "a calculated one, made by putting other elements into a structure from the Materials Project or the Crystallography Open Database and relaxing it with the learned potential PET-OMat"}, "ground_state": {"method": "r²SCAN", "program": "dft", "energy_above_hull_meV_per_atom": 54, "magnetic_order": "none"}, "notes_on_the_results": {"notes": ["By Löwdin's projections, Al1's p orbital along the axis of Vzz holds 0.66 electrons, and the two across it 0.83 each on average; Al2's p orbital along the axis of Vzz holds 0.81 electrons, and the two across it 0.76 each on average; Al3's p orbital along the axis of Vzz holds 0.80 electrons, and the two across it 0.72 each on average. These counts move charge from anions to cations, so they compare only between sites with like neighbours, and to about 0.03 electron. In our tests an imbalance of under 0.2 electron followed the gradient poorly.", "At La and Sc, a coarser mesh of k-points may change the gradient by up to a quarter, or by 0.04 × 10²¹ V/m² where it is small.", "Where the asymmetry is near 1, Vzz's sign and axis say little."]}, "run_times": {"this_property": ["r²SCAN single point with electric field gradients (12 atoms, 864 k-points): 8 s on 16 vCPUs (AMD EPYC).", "r²SCAN single point with electric field gradients (12 atoms, 392 k-points): 13 s on 4 vCPUs (AMD EPYC).", "r²SCAN single point (12 atoms, 392 k-points): 17 s on 4 vCPUs (AMD EPYC).", "Together these used 4.1 vCPU-minutes."]}}